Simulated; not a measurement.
{"formula": "FeCO3", "space_group": "R-3c", "property": "the electronic and static permittivities, Born charges and optical vibrations at Γ", "method": {"name": "the dielectric response, starting from the crystal as relaxed in r²SCAN+rVV10", "program": "our DFT code", "run_in": "PBEsol+U", "as_run": ["Perturbation theory here doesn't take r²SCAN+rVV10 with spin, so the crystal was relaxed again in PBEsol+U, with a U of 3.5 eV on Fe. Its cell is then 1.9% larger, and its gap on the k-mesh is 2.83 eV."], "in_general": "Perturbation theory gives the electronic permittivity and Born charges, without dispersion corrections. Where it can't take the ground state's functional, the crystal is relaxed in another. Harmonic vibrations give the ions' part. Against measurements, r²SCAN's electronic permittivity was typically 5% off (HSE06's 2%), at worst 31% high or 66% low, and the top frequency 3%. Across 120 crystals, r²SCAN's static permittivity was typically 4% off below 20, and 21% above. Our DFT code gives the electrons' response and force constants. A repeat uses VASP. Our own scripts take slopes where VASP gives only forces or Berry phases, impose symmetry and sum rules, find the modes, and apply Gonze and Lee's formulas.", "caveats": ["In our tests on other crystals, without a U, PBEsol's electronic permittivity was typically 10% above measurement, and more at narrow gaps."]}, "notes": ["Our DFT code calculated the response to a field and the vibrations at Γ by perturbation theory in PBEsol+U, for the relaxed crystal, in its magnetic order and averaged over that order's domains."], "values": {"electronic_permittivity": 3.62, "static_permittivity": 8.4, "refractive_index": 1.903, "birefringence": 0.262, "lowest_optical_vibration_at_Γ_in_cm⁻¹": 178, "highest_vibration_at_Γ_without_the_longitudinal_shift_in_cm⁻¹": 1389, "highest_vibration_at_Γ_with_the_longitudinal_shift_in_cm⁻¹": 1540}, "structure": {"cell": {"a": 4.669, "c": 15.136}, "sites": [["Fe", "6b", 0, 0, 0], ["C", "6a", 0, 0, 0.25], ["O", "18e", 0.2755, 0, 0.25]], "relaxed_in": "r²SCAN+rVV10", "starting_structure": "a measured one from the Crystallography Open Database"}, "notes_on_the_results": {"notes": ["Perturbation theory here doesn't take r²SCAN+rVV10 with spin, so the crystal was relaxed again in PBEsol+U, with a U of 3.5 eV on Fe. Its cell is then 1.9% larger, and its gap on the k-mesh is 2.83 eV. In our tests on other crystals, without a U, PBEsol's electronic permittivity was typically 10% above measurement, and more at narrow gaps.", "Electronic permittivity ε∞, with the ions held: 3.95 in the plane of a and b and 2.97 along c, with a mean of 3.62. Well below the gap and above the vibrations, the mean gives a refractive index of 1.903, and the birefringence is 0.262, with the lower index for a field along c.", "Born charges in e, as means over directions: Fe +2.47, C +2.41 (principal values +0.32, +3.45 and +3.45), O −1.63 (principal values −2.73, −1.42 and −0.73).", "Static permittivity, with the ions free and the cell held: 9.05 in the plane of a and b and 7.01 along c, with a mean of 8.37. Of the 4.75 that the ions add to the mean, 1.49 comes from the vibration at 302 cm⁻¹ (kinetic energy 63% O and 31% Fe), 1.04 from that at 178 cm⁻¹ (58% O and 36% Fe) and 0.89 from that at 209 cm⁻¹ (65% Fe and 35% O). The polar vibrations' mean frequency, weighted by what each adds and taken over inverse squares, is 237 cm⁻¹.", "Optical vibrations at Γ, without the longitudinal shift, run from 178 to 1389 cm⁻¹, and number 27. The lowest one's kinetic energy is 58% O and 36% Fe, and the highest one's 74% C and 26% O. With the field that a long polar wave brings, the highest frequency in any direction is 1540 cm⁻¹."]}, "run_times": {"this_calculation": ["Our DFT code, PBEsol+U single point, 4 runs (20 atoms, spin-polarised): from 8 s (36 k-points, light settings) to 34 s (48 k-points) on 4 vCPUs (AMD EPYC), summing to 71 s.", "Our DFT code, PBEsol+U single point, 2 runs (spin-polarised): 14 s (10 atoms, 400 k-points) and 36 s (20 atoms, 200 k-points) on 16 vCPUs (AMD EPYC).", "Our DFT code, PBEsol+U search for the lowest filling of the orbitals, 2 runs (20 atoms, spin-polarised, light settings): 7 s (12 k-points) and 25 s (18 k-points) on 4 vCPUs (AMD EPYC).", "Our DFT code, PBEsol+U relaxation (20 atoms, 48 k-points, spin-polarised, 9 steps): 65 s on 16 vCPUs (AMD EPYC).", "Our DFT code, PBEsol+U single point with band energies, 3 runs (10 atoms, 400 k-points, spin-polarised): from 10 s (bands at 52 k-points) to 14 s (bands at 327 k-points) on 16 vCPUs (AMD EPYC), summing to 34 s.", "Our DFT code, PBEsol+U DFPT Γ-point phonons, permittivity and Born charges with their ground state (10 atoms, 144 k-points, spin-polarised): 4.6 min on 16 vCPUs (AMD EPYC).", "Together these used 2.0 vCPU-hours."]}}